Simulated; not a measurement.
{"formula": "BeInF5", "space_group": "C2/c", "property": "effective masses", "method": {"name": "r²SCAN without spin–orbit coupling or phonons, as the bare bands' conductivity masses, averaged over each edge's carriers at 300 K", "program": "The DFT code and BoltzTraP2 26.3.1", "known_error": "We have no test on bands as narrow as its holes', whose masses depend strongly on the functional, and whose real carriers often hop as small polarons, while in our tests the electrons' masses of 12 semiconductors were 8% off HSE06's."}, "notes": ["A carrier's mass is the harmonic mean over directions.", "The distance to the next band is the least at one k-point, among the states within 0.1 eV of the edge.", "The remaining notes are on the crystal's structure and ground state.", "The gap of a halide in r²SCAN is typically 25 to 35% too narrow, by our tests."], "values": {"electron_mass_mₑ": 0.67, "electron_masses_by_direction_mₑ": {"at 5° from [101]": 0.6, "at 6° from [10−1]": 0.65, "along b": 0.79}, "electron_density_of_states_mass_mₑ": 0.67, "effective_density_of_conduction_states_at_300_K_per_cm3": 1.4e+19, "conduction_bottom_at": "Γ", "distance_to_the_next_conduction_band_eV": 2.6, "hole_mass_mₑ": 4.6, "hole_masses_by_direction_mₑ": {"at 12° from a": 3.0, "at 12° from the normal to the ab plane": 5.8, "along b": 7.2}, "hole_density_of_states_mass_mₑ": 4.9, "effective_density_of_valence_states_at_300_K_per_cm3": 2.7e+20, "valence_top_at": "Γ", "distance_to_the_next_valence_band_eV": 0.03}, "structure": {"cell": {"a": 7.79, "b": 7.226, "c": 7.664, "beta": 118.93}, "sites": [["Be", "4e", 0, 0.1451, 0.25], ["In", "4c", 0.25, 0.25, 0], ["F", "4e", 0, 0.6599, 0.25], ["F", "8f", 0.106, 0.2678, 0.1668], ["F", "8f", 0.1519, 0.0205, 0.4209]], "relaxed_in": "r²SCAN", "starting_structure": "a calculated one from the Alexandria database"}, "ground_state": {"method": "r²SCAN", "program": "dft", "energy_above_hull_meV_per_atom": 12, "magnetic_order": "none"}, "run_times": {"this_property": ["r²SCAN single point with band energies, 5 runs (14 atoms, 63 k-points): from 4 s (bands at 166 k-points) to 14 s (bands at 283 k-points) on 16 vCPUs, summing to 39 s.", "BoltzTraP2, band interpolation and Boltzmann transport (14 atoms, 10 bands, 513 irreducible k-points): 8 s on 4 vCPUs (AMD EPYC).", "Together these used 11 vCPU-minutes."]}}